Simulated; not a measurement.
{"formula": "V12PtAl3", "space_group": "Pmmm", "property": "surface energy and work function", "of": {"face": "(1 0 0)", "terminations": ["half a plane of V, with V4PtAl at 1.17 Å beneath it as cut", "half a plane of V, with V4Al2 at 1.22 Å beneath it as cut"]}, "method": {"name": "r²SCAN on a slab", "program": "dft"}, "notes": ["The cut leaves half of one plane on each side, and a face that ends in a whole plane can have very different values.", "The slab's two sides differ, so its energy and stress are their means, and any pair of numbers is in the order of the terminations.", "The slab is bare and stoichiometric. A learned potential (PET-OMat) chose its cut and starting positions, from which r²SCAN relaxed it, with its middle held.", "The values leave out spin–orbit coupling.", "The remaining notes are on the crystal's structure and ground state.", "r²SCAN can give a metal moments that are too large, or that the real one lacks, and can choose the wrong order."], "caution": "Some of these results are doubtful; see the notes after them.", "structure": {"cell": {"a": 4.787, "b": 4.764, "c": 9.615}, "sites": [["V", "2m", 0, 0.2493, 0], ["V", "2n", 0, 0.2471, 0.5], ["V", "2s", 0.5, 0, 0.1203], ["V", "2s", 0.5, 0, 0.3673], ["V", "4x", 0.2551, 0.5, 0.2499], ["Pt", "1f", 0.5, 0.5, 0], ["Al", "1h", 0.5, 0.5, 0.5], ["Al", "2q", 0, 0, 0.2506]], "relaxed_in": "r²SCAN", "starting_structure": "a calculated one from the Alexandria database", "slab": {"atoms": 96, "thickness_A": 14.4, "surface_cell": {"a": 9.53, "b": 10.73, "gamma": 63.6}}}, "values": {"mean_surface_energy_J_per_m2": null, "work_function_eV": null}, "ground_state": {"method": "r²SCAN", "program": "dft", "energy_above_hull_meV_per_atom": 65, "magnetic_order": "antiferromagnetic"}, "notes_on_the_results": {"notes": ["The slab, or the cell that it's set against, may not have kept the crystal's state of spins and orbitals. So its figures are unreliable, and none is given as a value.", "The cut breaks 39.3 V–V (2.34 to 2.96 Å), 19.6 V–Al (2.64 to 2.70 Å) and 6.5 V–Pt (2.67 to 2.68 Å) bonds per nm², for the two new faces together."], "on_the_method": {"known_error": "None applies, since it gives no value."}}, "run_times": {"this_property": ["The learned potential PET-OMat, first guess at the structure, which DFT may not use (16 atoms): 7 s on 4 vCPUs (AMD EPYC).", "The learned potential PET-OMat, screening and relaxations of candidate slabs, 3 runs (at most 96 atoms): from 54 s (1 face) to 5.1 min (15 faces) on 16 vCPUs (AMD EPYC), summing to 7.7 min.", "r²SCAN relaxation in a fixed cell, 5 runs (spin-polarised, cell with vacuum): from 2.1 min to 14 min (both of those: 48 atoms, 32 k-points, 6 steps) on 16 vCPUs, summing to 36 min.", "r²SCAN single point, 9 runs (spin-polarised): from 51 s (16 atoms, 1,008 k-points) to 32 min (96 atoms, 36 k-points, cell with vacuum) on 16 vCPUs, summing to 60 min.", "r²SCAN relaxation in a fixed cell, with its SCF unconverged, 2 runs (64 atoms, 36 k-points, spin-polarised, cell with vacuum): 54 to 94 min each on 16 vCPUs.", "r²SCAN relaxation in a fixed cell, out of memory (64 atoms, 36 k-points, spin-polarised, cell with vacuum): 8 s on 32 vCPUs (Intel Xeon).", "Together these used 67 vCPU-hours.", "These runs were for 6 cuts of its faces together."]}}